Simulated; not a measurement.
{"formula": "Ag2Al2Te3Se", "space_group": "C2", "property": "point defect", "of": {"defect": "F on Te's site", "site": ["Te", "2a", 0, 0.7102, 0]}, "method": {"name": "r²SCAN+rVV10 supercell at one k-point, searched from several starting structures in PBEsol, corrected for its size, and set against HSE06's band edges", "program": "VASP 6.6.1, with our DFT code for the band edges and the permittivity, and pydefect 0.10.1 for the correction", "known_error": "Twenty donors' levels were 0.15 eV from measured ones on average, but the seven deeper than 0.1 eV were 0.4 off and the worst 1.4; formation energies were 0.5 eV off for Schottky and Frenkel pairs, nearly all in halides, and a like calculation of neutral oxygen vacancies was 0.8 eV off."}, "notes": ["Charges from +1 to −1 were calculated, in a supercell of 48 atoms whose images lie 11.6 Å apart. There, at one mean-value k-point, away from Γ, VASP relaxed twelve defect structures with PBEsol, and then, with r²SCAN+rVV10, the best at each charge that the defect held. A relaxation stops, often at its first step in the second functional, once it is predicted to gain under 4 meV more in the first or 8 meV in the second, and that gain is counted. One that runs out of steps may have up to 50 meV left. The size correction (after Kumagai and Oba) uses a static permittivity of 9.1 to 9.4 by axis. Of two sites it is on the one that is lowest at a charge of +1, by 0.16 eV in PBEsol. Its other charges were started only there, and on another site its levels may differ.", "F₂ is taken as no richer than at 1000 K and 1 bar, and all else is at 0 K.", "Only the nearest neighbours are listed, so longer bonds may be left out.", "The remaining notes are on the crystal's structure and ground state.", "r²SCAN+rVV10 puts Cu's and Ag's filled d levels too high, so such a compound's gap is typically 0.6 to 1.1 eV too narrow, and can close.", "With spin–orbit coupling a gap in r²SCAN+rVV10 is usually too narrow, so it needn't be nearer the real one than the gap without."], "values": {"host_band_gap_eV": 2.07, "stable_charges": [1, -1], "transition_levels": [{"charges": "+1/-1", "above_valence_band_eV": 1.07, "below_conduction_band_eV": 1.0}], "formation_energy_with_fermi_level_at_valence_band_top_eV": {"+1": 1.28, "-1": 3.42}, "formation_energy_with_fermi_level_in_mid_gap_eV": 2.31, "growth_for_these_energies": {"favours_the_defect": "most", "chemical_potentials_from_elements_at_0_K_eV": {"F": -4.84, "Te": -0.25}, "in_equilibrium_with": ["the phases into which the crystal would decompose, in its place", "elemental Ag", "solid AgAlTe₂ from the Materials Project", "solid Ag₂Te from our own calculations", "solid AlF₃ from the Materials Project"]}}, "structure": {"cell": {"a": 13.175, "b": 6.289, "c": 6.218, "beta": 117.11}, "sites": [["Ag", "4c", 0.1188, 0, 0.8582], ["Al", "4c", 0.1205, 0.4774, 0.3822], ["Te", "2a", 0, 0.7102, 0], ["Te", "4c", 0.25, 0.7346, 0.7307], ["Se", "2b", 0, 0.27, 0.5]], "relaxed_in": "r²SCAN+rVV10", "starting_structure": "a calculated one from the Open Quantum Materials Database"}, "ground_state": {"method": "r²SCAN+rVV10", "program": "our DFT code", "energy_above_hull_meV_per_atom": 15, "magnetic_order": "none"}, "notes_on_the_results": {"notes": ["Aligned by the mean electrostatic potential, HSE06's valence-band top lies 0.33 eV below r²SCAN+rVV10's, and its conduction-band bottom 0.12 eV above r²SCAN+rVV10's, whose gap is 1.61 eV with the supercell's settings. These values leave out spin–orbit coupling, which narrows the ground state's gap by 0.13 eV. Unless it is said below, a deep level stays put while those edges move, so its depth changes by that edge's shift.", "The level (+1/−1) takes more than one electron at once (negative U), and there the charge 0 lies 0.26 eV higher with its electron self-trapped (and its self-interaction taken out).", "At a charge of +1, it has 2 Al at 1.87 Å, where Te had 2 Al at 2.62 Å and 2 Ag at 2.79 Å (of which 2 Ag are now 4.17 Å away), and lies 1.1 Å off the site. At a charge of −1, it has 2 Al at 1.77 to 1.97 Å, where Te had 2 Al at 2.62 Å and 2 Ag at 2.79 Å (of which 2 Ag are now 3.12 to 3.28 Å away), and lies 1.6 Å off the site, and one Ag atom has moved 1.3 Å towards the defect's site.", "These energies put the crystal 16 meV per atom above its competing phases of other formulas, which is within the functional's error, so it is taken as level with them, which narrows the chemical potentials' range or fixes them.", "The following capture's numbers are only for information, and aren't settled, since one of its two states is never stable. At a charge of 0 the defect can capture a hole from the valence-band top, which frees 1.33 eV. The atoms then rearrange, by 22.0 amu^½ Å in mass-weighted distance, and give 0.84 eV to phonons, so the emission peaks at 0.49 eV. An atom moves by 1.5 Å or more, so that distance is too long if a like site lies nearer. By the forces that set off that motion, the phonons' mean energy is 15 meV, and so the Huang–Rhys factor is 55. That makes the band 0.27 eV wide at half its height in the cold, and 0.50 eV at 300 K. The two states' parabolas cross 0.07 eV up, which is the classical barrier to capture without light. Any error in HSE06's gap passes into these energies. This capture is at the level (+1/0), 1.33 eV above the valence-band top and 0.74 eV below the conduction-band bottom. That isn't among the levels above, since the state at a charge of 0 misses being stable by 0.26 eV where it comes nearest. In that state the electron traps itself. 26% of its orbital is on one Ag, with 26% in all on two Te, 9% on one Al and 7% on another Ag, up to 5.8 Å away. The first Ag's bond to Se, of 2.58 Å, lengthens by 0.19 Å, and its 2 bonds to Te, of 2.69 to 2.72 Å, lengthen by between 0.21 and 1.22 Å. The Ag moves 1.83 Å relative to those neighbours. Of the atoms that hold it, one Ag and one Te close from 4.81 to 3.27 Å.", "With the Fermi level at the valence-band top, the formation energy is 2.60 eV at a charge of 0. By these runs that charge is never stable."]}, "run_times": {"this_property": ["Our DFT code, r²SCAN single point, 2 runs (8 atoms): 12 s (48 k-points) and 15 s (180 k-points) on 4 vCPUs (AMD EPYC).", "Our DFT code, r²SCAN single point with band energies, 3 runs (8 atoms): from 7 s (48 k-points, bands at 5 k-points) to 23 s (75 k-points, bands at 4 k-points) on 4 vCPUs, summing to 46 s.", "Our DFT code, HSE06 single point with band energies (8 atoms, 50 k-points, bands at 3 k-points): 1.7 min on 16 vCPUs (AMD EPYC).", "Our DFT code, r²SCAN DFPT Γ-point phonons, permittivity and Born charges with their ground state (8 atoms, 72 k-points, 6×6×6 k-mesh for the density and further k-points of its own for the field's response): 6 s on one H100 GPU.", "pydefect, finite-size charge corrections, 15 runs: 2 to 4 s each on 4 vCPUs (AMD EPYC), summing to 37 s.", "Its runs, timed or not, include those on the perfect crystal, and any on an element, but not those behind its hull of competing phases."]}}